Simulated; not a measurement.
{"formula": "MnAlCr4S8", "space_group": "F-43m", "property": "band gap", "method": {"name": "HSE06, without phonons or spin–orbit coupling", "program": "dft", "known_error": "In our tests HSE06 left no gap in two magnets that are measured to have one of about 1 eV or more."}, "notes": ["The calculation keeps the crystal's symmetry, so it could miss a gap that needs orbitals or charges to order, or atoms to pair.", "The remaining notes are on the crystal's structure and ground state.", "Without a U, r²SCAN can turn an insulating sulfide or selenide with moments into a metal, as r²SCAN did GaV₄S₈ in our tests, though most such metals had no gap in HSE06 either.", "r²SCAN can give a metal moments that are too large, or that the real one lacks, and can choose the wrong order."], "values": {"band_gap_eV": 0.0}, "structure": {"cell": {"a": 10.049}, "sites": [["Mn", "4a", 0, 0, 0], ["Al", "4c", 0.25, 0.25, 0.25], ["Cr", "16e", 0.6279, 0.6279, 0.6279], ["S", "16e", 0.3822, 0.3822, 0.3822], ["S", "16e", 0.8648, 0.8648, 0.8648]], "relaxed_in": "r²SCAN", "starting_structure": "a guess, made by putting other elements into another crystal's structure, and relaxing or resizing it with learned potentials"}, "ground_state": {"method": "r²SCAN", "program": "dft", "energy_above_hull_meV_per_atom": 18, "band_gap_eV": 0.0, "magnetic_order": "ferrimagnetic"}, "notes_on_the_results": {"notes": ["It isn't counted as a half-metal in HSE06: the minority spin has a gap of 1.91 eV, but the Fermi level lies at or beyond its upper edge.", "The remaining notes are on the crystal's structure and ground state.", "The ground state's Fermi level lies about 0.4 eV above a gap of about 1.1 eV, with 1 electron between them for every 14 atoms."]}, "run_times": {"this_property": ["HSE06 single point with band energies, 2 runs (14 atoms, 4×4×4 k-mesh, bands at 2 k-points, spin-polarised): 1.8 min each on 16 vCPUs (AMD EPYC).", "PBEsol+U single point, 6 runs (14 atoms, 2×2×2 k-mesh, spin-polarised): 7 to 11 s each on 4 vCPUs (AMD EPYC), summing to 57 s.", "PBEsol+U search for the lowest filling of the orbitals (14 atoms, 2×2×2 k-mesh, spin-polarised, light settings): 88 s on 4 vCPUs (AMD EPYC).", "Together these used 68 vCPU-minutes."]}}